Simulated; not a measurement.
{"formula": "Mn2RhN", "space_group": "R-3m", "property": "relaxed structure and formation energy", "method": {"name": "r²SCAN", "program": "dft", "known_error": "On magnetic metals in our tests, it missed measured formation enthalpies by 0.08 eV per atom and volumes by 2% on average. Its competing phases and elements may have used any of our builds. Put on one zero, their energies agreed within 0.13 meV per atom in nine of ten, but about one magnetic run in fifty ended in another state."}, "notes": ["A learned potential took the relaxation's first steps, and DFT finished it. No distortion of lower symmetry was looked for, except any that an order of spins or orbitals brings, so the crystal may be unstable against one.", "The hull is built from a list of measured and predicted phases of these elements, in the same method. Most of those were relaxed by a learned potential and then loosely by DFT, which in a few left the potential's cell as it was.", "In our tests the cohesive energies of 22 transition metals missed by 0.4 eV per atom on average, and a compound carries its elements' errors in proportion.", "The states at the Fermi level are averaged over about 0.1 eV.", "The formation energy is relative to antiferromagnetic δ-Mn (lower in r²SCAN than its usual form), fcc Rh and N₂ molecules.", "Our list of phases has no other structure of this formula, so none was compared.", "r²SCAN can give a metal moments that are too large, or that the real one lacks, and can choose the wrong order.", "r²SCAN's large moments on Mn made several metals' volumes over 5% too large in our tests."], "structure": {"cell": {"a": 2.858, "c": 19.654}, "sites": [["Mn", "6c", 0, 0, 0.2278], ["Rh", "3a", 0, 0, 0], ["N", "3b", 0, 0, 0.5]], "relaxed_in": "r²SCAN", "before_relaxation": {"source": "a calculated one from the Alexandria database", "space_group": "R-3m", "cell": {"a": 2.809, "c": 19.488}, "sites": [["Mn", "6c", 0, 0, 0.2244], ["Rh", "3a", 0, 0, 0], ["N", "3b", 0, 0, 0.5]]}}, "values": {"formation_energy_eV_per_atom": -0.46, "energy_above_hull_meV_per_atom": 44, "cohesive_energy_eV_per_atom": 4.63, "band_gap_eV": 0.0, "states_at_fermi_level_per_eV_per_atom": 0.51, "unenhanced_sommerfeld_coefficient_mJ_per_K2_per_mol_of_atoms": 1.19, "density_g_per_cm3": 8.13, "volume_Å3_per_atom": 11.59, "magnetic_order": "antiferromagnetic", "kind_of_order_is_decided_in_this_method": true, "net_moment_μB_per_formula_unit": 0.0, "dimensions_of_bonding": 3, "is_polar": false, "nearest_neighbours_Å": {"Mn–N": 2.04, "Mn–Rh": 2.65}, "neighbours": {"Mn": "3 N at 2.04 Å, 3 Rh at 2.65 Å and 9 Mn (6 at 2.86 and 3 at 2.91 Å)", "Rh": "6 Mn at 2.65 Å and 6 Rh at 2.86 Å [cuboctahedron]", "N": "6 Mn at 2.04 Å [NMn₆ octahedron]"}, "lowest_mixture_of_other_formulas": [{"formula": "MnN", "space_group": "Fm-3m", "share_of_atoms": 0.5, "formation_energy_eV_per_atom": -0.587, "structure_is_from": "the Materials Project"}, {"formula": "MnRh", "space_group": "Pm-3m", "share_of_atoms": 0.5, "formation_energy_eV_per_atom": -0.42, "structure_is_from": "the Materials Project"}], "energy_above_that_mixture_meV_per_atom": 44}, "notes_on_the_results": {"notes": ["Through its 3 N, Mn shares edges with 3 Mn, and corners with 9 Mn (Mn–N–Mn 89 to 180°). That count leaves out Rh.", "In its magnetic order, a distortion strains the crystal by up to 1.5% and shifts atoms by up to 0.03 Å, which is averaged out in the structure that is given. Before that averaging, Mn has 3 N (1 at 2.00 and 2 at 2.06 Å)."]}, "run_times": {"relaxation_and_ground_state": ["The learned potential PET-OMat, first guess at the structure, which DFT may not use (4 atoms): 12 s on 4 vCPUs (AMD EPYC).", "r²SCAN single point, 12 runs (spin-polarised): from 5 s (4 atoms, 256 k-points) to 16 s (8 atoms, 392 k-points, light settings) on 4 vCPUs, summing to 1.9 min.", "r²SCAN single point, 3 runs (spin-polarised): from 13 s (8 atoms, 968 k-points) to 21 s (16 atoms, 200 k-points, light settings) on 16 vCPUs, summing to 51 s.", "r²SCAN relaxation (4 atoms, 1,024 k-points, spin-polarised, 9 steps): 20 s on 4 vCPUs (AMD EPYC).", "r²SCAN relaxation, 4 runs (spin-polarised): from 14 s (8 atoms, 440 k-points, 6 steps) to 33 s (16 atoms, 224 k-points, 6 steps) on 16 vCPUs, summing to 83 s.", "r²SCAN single point with band energies (8 atoms, 968 k-points, bands at 628 k-points, spin-polarised): 52 s on 16 vCPUs (Intel Xeon).", "Together these used 59 vCPU-minutes."]}}